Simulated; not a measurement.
{"material": "amorphous AlBO₃ on InAs", "family": "amorphous insulators on silicon, germanium and other cubic channels", "design": {"channel": "InAs", "host": "B", "guest": "Al", "share": 0.5, "nitrogen": 0}, "what": "one periodic stack of amorphous AlBO₃ and InAs(001), with two interfaces", "formula": "Al38In48As40B38O126", "method": "A stack is periodic, with two abrupt interfaces on InAs(001), and has no native oxide, interlayer, hydrogen or fixed charge. Both of the channel's faces end in In. The insulator has just enough extra anions to take the electrons of the faces' cut bonds. The insulator was melted and quenched between the faces by the learned potential PET-MAD, with every mass set to 25 u, under restraints that keep the channel whole, its back bonds free of anions, the anions apart and the film unpolarised. Then r²SCAN relaxed it for up to about eight steps at one k-point, with the channel's inner planes held, and lined up the two sides by the potentials at their atoms. The insulator's edges are medians over 6 cells of the glass alone, which PET-MAD quenched and r²SCAN relaxed. They are from PBE0 with 1/ε∞ of exact exchange, in one snapshot of PET-MAD's zero-point and 300 K vibrations. The channel's edges are HSE06's at r²SCAN's lattice, with the valence edge raised as spin–orbit coupling raises r²SCAN's. The code is our DFT code, but for the channel's lattice and spin–orbit shift and the glass's ε∞, which are VASP's.", "check_against_measurements": {"summary": "This method failed its check, against internal photoemission from one group on 12 channels and photoemission from seven groups on silicon. Between channels, a change in the insulator's conduction edge over the channel's valence edge was 0.68 eV off (root mean square), where 0.5 was allowed and predicting no change gives 0.70. A change of insulator was 0.69 eV off for electrons, against 0.64, and 0.87 for holes, against 0.92. Without silica, both were about twice as far off as predicting no change. Against internal photoemission, the conduction edges of insulators other than silica lay 0.5 eV too low on silicon, on average, and 0.5 eV too high on germanium. Barriers for holes were 0.7 eV too high on average, and Al₂O₃'s and HfO₂'s on silicon 0.9 to 2.3 eV too high. Nine of the alloy channels weren't compared, SiGe among them. The channel's gap, which the barrier for electrons subtracts, is unchecked, as are the density, the permittivity and the bonds.", "properties": {}}, "caveats": ["The potential feels no long-range field, and it sets where the ions near the interface end up, and so the interface's dipole. Melting eight pairs again in r²SCAN moved their mean barriers by up to 0.7 eV, and the standard errors leave that out.", "A stack has a gap if r²SCAN gives it over 0.3 eV at its one k-point. The others are averaged in, and the mean is unsound if they are the majority.", "By our own rule, a cell is partly crystallised if its cations' strongest Bragg peak is over half a perfect crystal's. Glassy ones have 0.15 to 0.4 of it, and some lie between.", "The hybrid's gaps of these glasses can miss those of real films by about 2 eV either way. Silica's is 9.9 eV against a measured 8.9 (Afanas'ev and Stesmans, 2000)."], "against_photoemission": "This very pair wasn't compared. In the check's Al₂O₃ on InAs, the insulator's conduction edge over the channel's valence edge is 0.26 eV above one group's measured value, and the barrier for holes is 0.80 eV above what follows from that group's gap of the insulator. This design may miss by another amount.", "this_stack": {"electron_barrier_ev": 4.171, "hole_barrier_ev": 4.076, "r2scan_gap_at_one_k_point_ev": 1.252}, "mean_of_all_stacks": {"electron_barrier_ev": 4.861, "hole_barrier_ev": 3.383, "percent_with_a_gap": 100.0}, "partly_crystallised": false, "strongest_bragg_peak_of_the_cations": 0.294, "mean_atom_of_the_channel_faces": {"bonds_to_insulator_anions": 2.562, "bonds_to_insulator_cations": 0.438, "bonds_along_the_face": 0.0, "share_with_under_four_bonds": 0.0}, "largest_force_left_ev_angstrom": 0.085, "quench_ps": 14.1, "structure_from_learned_potential": {"lattice_angstrom": [[12.219, 0.0, 0.0], [0.0, 12.219, 0.0], [0.0, 0.0, 34.291]], "sites_fractional": [["In", 0.0374, 0.0269, 0.4591], ["In", 0.2584, 0.249, 0.4319], ["In", 0.002, 0.4605, 0.4432], ["In", 0.239, 0.7962, 0.449], ["In", 0.4988, 0.0155, 0.4458], ["In", 0.7551, 0.2502, 0.4372], ["In", 0.4654, 0.515, 0.4516], ["In", 0.7863, 0.778, 0.4325], ["As", 0.1287, 0.3719, 0.3924], ["As", 0.3954, 0.1314, 0.3926], ["As", 0.1067, 0.8886, 0.4004], ["As", 0.3589, 0.6429, 0.4043], ["As", 0.62, 0.3897, 0.4024], ["As", 0.8877, 0.1132, 0.4034], ["As", 0.6226, 0.8813, 0.4009], ["As", 0.8901, 0.6142, 0.4021], ["In", 0.9937, 0.2408, 0.3549], ["In", 0.2506, 0.0024, 0.3577], ["In", 0.0037, 0.7504, 0.3557], ["In", 0.2567, 0.5087, 0.3552], ["In", 0.5161, 0.2642, 0.3536], ["In", 0.7532, 0.0029, 0.3569], ["In", 0.5, 0.7506, 0.3571], ["In", 0.7499, 0.4996, 0.3565], ["As", 0.125, 0.125, 0.3118], ["As", 0.375, 0.375, 0.3118], ["As", 0.125, 0.625, 0.3118], ["As", 0.375, 0.875, 0.3118], ["As", 0.625, 0.125, 0.3118], ["As", 0.875, 0.375, 0.3118], ["As", 0.625, 0.625, 0.3118], ["As", 0.875, 0.875, 0.3118], ["In", 0.0, 0.0, 0.2672], ["In", 0.25, 0.25, 0.2672], ["In", 0.0, 0.5, 0.2672], ["In", 0.25, 0.75, 0.2672], ["In", 0.5, 0.0, 0.2672], ["In", 0.75, 0.25, 0.2672], ["In", 0.5, 0.5, 0.2672], ["In", 0.75, 0.75, 0.2672], ["As", 0.125, 0.375, 0.2227], ["As", 0.375, 0.125, 0.2227], ["As", 0.125, 0.875, 0.2227], ["As", 0.375, 0.625, 0.2227], ["As", 0.625, 0.375, 0.2227], ["As", 0.875, 0.125, 0.2227], ["As", 0.625, 0.875, 0.2227], ["As", 0.875, 0.625, 0.2227], ["In", 0.0, 0.25, 0.1782], ["In", 0.25, 0.0, 0.1782], ["In", 0.0, 0.75, 0.1782], ["In", 0.25, 0.5, 0.1782], ["In", 0.5, 0.25, 0.1782], ["In", 0.75, 0.0, 0.1782], ["In", 0.5, 0.75, 0.1782], ["In", 0.75, 0.5, 0.1782], ["As", 0.125, 0.125, 0.1336], ["As", 0.375, 0.375, 0.1336], ["As", 0.125, 0.625, 0.1336], ["As", 0.375, 0.875, 0.1336], ["As", 0.625, 0.125, 0.1336], ["As", 0.875, 0.375, 0.1336], ["As", 0.625, 0.625, 0.1336], ["As", 0.875, 0.875, 0.1336], ["In", 0.0048, 0.9978, 0.0867], ["In", 0.2531, 0.2439, 0.09], ["In", 0.0018, 0.4999, 0.0912], ["In", 0.2367, 0.761, 0.0891], ["In", 0.4899, 0.0126, 0.0896], ["In", 0.7515, 0.2447, 0.0892], ["In", 0.502, 0.4968, 0.0897], ["In", 0.7476, 0.7539, 0.0924], ["As", 0.119, 0.3651, 0.0489], ["As", 0.363, 0.1218, 0.0396], ["As", 0.113, 0.867, 0.0368], ["As", 0.3617, 0.6225, 0.0514], ["As", 0.6264, 0.3694, 0.044], ["As", 0.8763, 0.1254, 0.0421], ["As", 0.6275, 0.8887, 0.0524], ["As", 0.8836, 0.638, 0.0529], ["In", 0.9699, 0.2837, 0.0012], ["In", 0.2467, 0.9813, 0.9909], ["In", 0.9749, 0.7353, 0.9909], ["In", 0.2368, 0.4955, 0.0084], ["In", 0.4689, 0.2783, 0.0026], ["In", 0.77, 0.9718, 0.0024], ["In", 0.5033, 0.7445, 0.0183], ["In", 0.7548, 0.5163, 0.0127], ["Al", 0.7925, 0.0165, 0.7256], ["O", 0.4714, 0.584, 0.794], ["Al", 0.001, 0.8822, 0.6741], ["B", 0.2314, 0.4114, 0.8088], ["O", 0.5877, 0.1965, 0.6972], ["O", 0.7721, 0.8725, 0.5424], ["O", 0.154, 0.0431, 0.9487], ["B", 0.8293, 0.6955, 0.8317], ["Al", 0.1436, 0.6206, 0.8349], ["B", 0.0129, 0.7146, 0.5892], ["B", 0.6147, 0.7012, 0.4957], ["Al", 0.4869, 0.103, 0.5394], ["B", 0.7092, 0.2408, 0.6033], ["O", 0.194, 0.1027, 0.451], ["O", 0.1626, 0.9347, 0.4965], ["O", 0.7203, 0.4907, 0.5198], ["O", 0.0867, 0.1798, 0.5865], ["O", 0.3047, 0.1759, 0.6359], ["O", 0.1644, 0.7559, 0.8196], ["O", 0.643, 0.6427, 0.9978], ["O", 0.2693, 0.7295, 0.7367], ["B", 0.3375, 0.8795, 0.6572], ["B", 0.795, 0.9654, 0.6587], ["O", 0.1008, 0.8709, 0.7115], ["B", 0.7806, 0.4159, 0.907], ["O", 0.3512, 0.9201, 0.4591], ["O", 0.255, 0.9587, 0.7671], ["O", 0.7698, 0.1534, 0.8258], ["O", 0.0748, 0.7703, 0.5656], ["O", 0.4535, 0.7918, 0.7396], ["O", 0.7172, 0.0819, 0.8855], ["O", 0.8874, 0.9705, 0.6835], ["O", 0.4504, 0.9344, 0.9223], ["O", 0.4514, 0.9607, 0.8544], ["O", 0.9775, 0.3761, 0.8522], ["Al", 0.3775, 0.4824, 0.939], ["O", 0.2533, 0.5478, 0.9498], ["B", 0.1189, 0.7489, 0.9019], ["O", 0.8543, 0.877, 0.4773], ["B", 0.3, 0.2892, 0.6305], ["O", 0.9578, 0.9647, 0.5813], ["Al", 0.8249, 0.186, 0.7823], ["O", 0.0972, 0.0579, 0.7704], ["O", 0.0695, 0.2156, 0.8806], ["Al", 0.499, 0.3097, 0.5921], ["Al", 0.4391, 0.649, 0.8734], ["O", 0.0911, 0.7354, 0.9404], ["Al", 0.9563, 0.6294, 0.7793], ["O", 0.2354, 0.5805, 0.617], ["B", 0.5324, 0.5565, 0.6794], ["O", 0.7893, 0.3316, 0.7781], ["B", 0.6984, 0.0781, 0.9242], ["Al", 0.6103, 0.5616, 0.9074], ["O", 0.047, 0.4187, 0.5922], ["B", 0.6937, 0.106, 0.8475], ["B", 0.3818, 0.5335, 0.8119], ["B", 0.6795, 0.1371, 0.4997], ["O", 0.5688, 0.4316, 0.5823], ["B", 0.9514, 0.4178, 0.5694], ["O", 0.715, 0.0264, 0.6773], ["O", 0.605, 0.291, 0.7568], ["Al", 0.3631, 0.6564, 0.6213], ["O", 0.078, 0.9141, 0.6333], ["O", 0.6276, 0.1052, 0.5324], ["O", 0.2369, 0.1383, 0.5259], ["B", 0.3509, 0.2815, 0.9216], ["B", 0.1422, 0.6106, 0.5065], ["O", 0.1679, 0.5657, 0.5425], ["O", 0.1923, 0.308, 0.8131], ["O", 0.7968, 0.3745, 0.6488], ["Al", 0.8317, 0.6091, 0.6072], ["Al", 0.278, 0.0301, 0.4863], ["O", 0.4417, 0.6354, 0.5781], ["O", 0.6942, 0.588, 0.5941], ["O", 0.7377, 0.305, 0.5742], ["O", 0.3404, 0.5871, 0.8446], ["O", 0.0298, 0.2503, 0.9481], ["O", 0.4393, 0.2387, 0.5522], ["O", 0.1626, 0.4974, 0.8126], ["Al", 0.8489, 0.8771, 0.5838], ["O", 0.3563, 0.7901, 0.6371], ["O", 0.4167, 0.0837, 0.4955], ["B", 0.9648, 0.5124, 0.9626], ["O", 0.4345, 0.0226, 0.5771], ["B", 0.8391, 0.4253, 0.7597], ["Al", 0.9135, 0.246, 0.5064], ["O", 0.8112, 0.8129, 0.98], ["O", 0.6997, 0.6693, 0.9217], ["O", 0.2015, 0.3445, 0.6279], ["O", 0.2573, 0.2324, 0.9267], ["O", 0.8375, 0.325, 0.9129], ["O", 0.0451, 0.6531, 0.7439], ["B", 0.8629, 0.6853, 0.6856], ["Al", 0.8333, 0.6409, 0.9051], ["O", 0.1438, 0.6432, 0.887], ["B", 0.2781, 0.0835, 0.655], ["Al", 0.7178, 0.4459, 0.5676], ["O", 0.3624, 0.5683, 0.502], ["B", 0.467, 0.8759, 0.9555], ["O", 0.3895, 0.4206, 0.9859], ["O", 0.5578, 0.4191, 0.4891], ["O", 0.9375, 0.7564, 0.6736], ["O", 0.0473, 0.6346, 0.615], ["O", 0.3025, 0.3395, 0.4832], ["O", 0.8677, 0.4894, 0.5797], ["Al", 0.7542, 0.7654, 0.7569], ["B", 0.8521, 0.2801, 0.6435], ["O", 0.6415, 0.4422, 0.7993], ["B", 0.6378, 0.2089, 0.7313], ["O", 0.6003, 0.2173, 0.6136], ["O", 0.4701, 0.5811, 0.9209], ["O", 0.8535, 0.7356, 0.8673], ["O", 0.4939, 0.5822, 0.7139], ["O", 0.9127, 0.3284, 0.4631], ["Al", 0.5533, 0.5631, 0.6011], ["Al", 0.9821, 0.3282, 0.9048], ["O", 0.5635, 0.8182, 0.9618], ["O", 0.8358, 0.5978, 0.6589], ["O", 0.3728, 0.3784, 0.9051], ["O", 0.1257, 0.8414, 0.8812], ["O", 0.143, 0.7169, 0.4959], ["O", 0.5198, 0.0283, 0.6406], ["Al", 0.6289, 0.5798, 0.812], ["O", 0.7781, 0.1956, 0.4993], ["O", 0.4467, 0.2308, 0.9417], ["O", 0.3059, 0.7874, 0.5405], ["B", 0.6683, 0.3562, 0.7787], ["O", 0.7811, 0.9061, 0.6269], ["O", 0.9947, 0.6074, 0.8295], ["O", 0.0055, 0.1299, 0.5092], ["O", 0.3913, 0.8735, 0.9849], ["Al", 0.3109, 0.2614, 0.5286], ["O", 0.96, 0.2676, 0.6486], ["O", 0.1453, 0.967, 0.5696], ["B", 0.0595, 0.9472, 0.5961], ["O", 0.3325, 0.9854, 0.6382], ["Al", 0.0691, 0.2843, 0.6171], ["B", 0.4376, 0.8908, 0.8852], ["O", 0.3939, 0.3427, 0.6239], ["O", 0.4814, 0.1339, 0.8847], ["O", 0.6381, 0.1207, 0.4624], ["Al", 0.1323, 0.1663, 0.9253], ["B", 0.5144, 0.1612, 0.9209], ["O", 0.7133, 0.7562, 0.4909], ["O", 0.7737, 0.5961, 0.8276], ["O", 0.8586, 0.7386, 0.7946], ["B", 0.1702, 0.9865, 0.7897], ["O", 0.4738, 0.5856, 0.6449], ["O", 0.8985, 0.6129, 0.9502], ["Al", 0.259, 0.4664, 0.507], ["O", 0.8129, 0.4475, 0.7237], ["O", 0.8959, 0.4377, 0.9843], ["O", 0.6269, 0.5058, 0.6708], ["B", 0.5084, 0.0562, 0.8569], ["O", 0.26, 0.3845, 0.5516], ["Al", 0.1845, 0.4681, 0.5845], ["O", 0.341, 0.4358, 0.8003], ["Al", 0.6186, 0.1204, 0.6561], ["Al", 0.9049, 0.4937, 0.8381], ["Al", 0.69, 0.744, 0.9652], ["O", 0.4157, 0.7846, 0.8804], ["O", 0.8342, 0.5043, 0.8861], ["O", 0.6054, 0.1289, 0.9403], ["B", 0.4408, 0.0155, 0.615], ["O", 0.1609, 0.6763, 0.6703], ["O", 0.3239, 0.8833, 0.6975], ["B", 0.7833, 0.8431, 0.5055], ["O", 0.1458, 0.9511, 0.8262], ["O", 0.6392, 0.6866, 0.7744], ["O", 0.8969, 0.7305, 0.5899], ["O", 0.9811, 0.2011, 0.7972], ["Al", 0.401, 0.6881, 0.5312], ["O", 0.9049, 0.0774, 0.7567], ["O", 0.2166, 0.0728, 0.6866], ["Al", 0.763, 0.4805, 0.6788], ["O", 0.8069, 0.6831, 0.7194], ["O", 0.5272, 0.7392, 0.5135], ["O", 0.7825, 0.1926, 0.6296], ["O", 0.0585, 0.5655, 0.9847], ["Al", 0.0667, 0.2733, 0.8331], ["O", 0.024, 0.4669, 0.9279], ["O", 0.5741, 0.6039, 0.8595], ["Al", 0.5062, 0.6663, 0.7532], ["Al", 0.1735, 0.8381, 0.5368], ["Al", 0.1094, 0.0996, 0.5471], ["B", 0.0001, 0.1078, 0.7749], ["B", 0.3514, 0.7944, 0.7269], ["Al", 0.137, 0.7251, 0.7177], ["B", 0.634, 0.4955, 0.4964], ["O", 0.9426, 0.3445, 0.5413], ["Al", 0.1213, 0.5815, 0.9352], ["O", 0.7672, 0.0255, 0.9475], ["B", 0.148, 0.8459, 0.841], ["O", 0.5928, 0.0761, 0.8324], ["O", 0.6764, 0.4402, 0.9193], ["O", 0.7273, 0.1458, 0.7432], ["O", 0.7471, 0.9011, 0.7479], ["O", 0.6139, 0.5994, 0.476], ["Al", 0.2097, 0.9643, 0.7192], ["O", 0.9038, 0.487, 0.7831], ["O", 0.1385, 0.5231, 0.4789], ["B", 0.1445, 0.6341, 0.6359]]}, "structure_after_r2scan": {"lattice_angstrom": [[12.219, 0.0, 0.0], [0.0, 12.219, 0.0], [0.0, 0.0, 34.291]], "sites_fractional": [["In", 0.0382, 0.0246, 0.4584], ["In", 0.2584, 0.2424, 0.4323], ["In", 0.0, 0.4547, 0.4437], ["In", 0.2398, 0.7908, 0.4499], ["In", 0.4988, 0.0111, 0.4465], ["In", 0.7532, 0.246, 0.438], ["In", 0.4605, 0.5028, 0.4521], ["In", 0.7829, 0.7717, 0.4333], ["As", 0.1282, 0.3669, 0.3931], ["As", 0.3959, 0.1268, 0.3929], ["As", 0.108, 0.8843, 0.4008], ["As", 0.3582, 0.6371, 0.4055], ["As", 0.6201, 0.3863, 0.4033], ["As", 0.886, 0.1103, 0.4037], ["As", 0.6222, 0.8773, 0.4012], ["As", 0.8889, 0.61, 0.4031], ["In", 0.9916, 0.2387, 0.3551], ["In", 0.2492, 0.0, 0.3578], ["In", 0.0012, 0.7476, 0.3563], ["In", 0.2542, 0.5063, 0.3559], ["In", 0.5148, 0.2628, 0.3541], ["In", 0.7513, 0.0008, 0.357], ["In", 0.4975, 0.7469, 0.3578], ["In", 0.7481, 0.498, 0.3569], ["As", 0.125, 0.125, 0.3118], ["As", 0.375, 0.375, 0.3118], ["As", 0.125, 0.625, 0.3118], ["As", 0.375, 0.875, 0.3118], ["As", 0.625, 0.125, 0.3118], ["As", 0.875, 0.375, 0.3118], ["As", 0.625, 0.625, 0.3118], ["As", 0.875, 0.875, 0.3118], ["In", 0.0, 0.0, 0.2672], ["In", 0.25, 0.25, 0.2672], ["In", 0.0, 0.5, 0.2672], ["In", 0.25, 0.75, 0.2672], ["In", 0.5, 0.0, 0.2672], ["In", 0.75, 0.25, 0.2672], ["In", 0.5, 0.5, 0.2672], ["In", 0.75, 0.75, 0.2672], ["As", 0.125, 0.375, 0.2227], ["As", 0.375, 0.125, 0.2227], ["As", 0.125, 0.875, 0.2227], ["As", 0.375, 0.625, 0.2227], ["As", 0.625, 0.375, 0.2227], ["As", 0.875, 0.125, 0.2227], ["As", 0.625, 0.875, 0.2227], ["As", 0.875, 0.625, 0.2227], ["In", 0.0, 0.25, 0.1782], ["In", 0.25, 0.0, 0.1782], ["In", 0.0, 0.75, 0.1782], ["In", 0.25, 0.5, 0.1782], ["In", 0.5, 0.25, 0.1782], ["In", 0.75, 0.0, 0.1782], ["In", 0.5, 0.75, 0.1782], ["In", 0.75, 0.5, 0.1782], ["As", 0.125, 0.125, 0.1336], ["As", 0.375, 0.375, 0.1336], ["As", 0.125, 0.625, 0.1336], ["As", 0.375, 0.875, 0.1336], ["As", 0.625, 0.125, 0.1336], ["As", 0.875, 0.375, 0.1336], ["As", 0.625, 0.625, 0.1336], ["As", 0.875, 0.875, 0.1336], ["In", 0.0047, 0.9983, 0.0866], ["In", 0.2512, 0.2454, 0.0891], ["In", 0.0006, 0.5011, 0.0906], ["In", 0.2366, 0.7613, 0.0884], ["In", 0.4885, 0.0137, 0.0894], ["In", 0.7492, 0.2471, 0.0888], ["In", 0.4994, 0.4989, 0.0888], ["In", 0.7456, 0.7561, 0.0918], ["As", 0.1168, 0.3661, 0.0474], ["As", 0.3621, 0.1229, 0.0388], ["As", 0.112, 0.8686, 0.0358], ["As", 0.3578, 0.6225, 0.0487], ["As", 0.6233, 0.3713, 0.0424], ["As", 0.8753, 0.1264, 0.0423], ["As", 0.6241, 0.8895, 0.051], ["As", 0.8793, 0.6373, 0.0518], ["In", 0.9662, 0.284, 0.0005], ["In", 0.2448, 0.9863, 0.9897], ["In", 0.9708, 0.7361, 0.9906], ["In", 0.2297, 0.4977, 0.005], ["In", 0.4641, 0.2809, 0.001], ["In", 0.7682, 0.9754, 0.0021], ["In", 0.4981, 0.7477, 0.0164], ["In", 0.7497, 0.5182, 0.0099], ["Al", 0.7863, 0.0172, 0.725], ["O", 0.4659, 0.5871, 0.7948], ["Al", 0.9911, 0.8768, 0.6741], ["B", 0.2162, 0.4252, 0.8084], ["O", 0.5728, 0.1917, 0.7024], ["O", 0.7559, 0.8611, 0.5435], ["O", 0.1586, 0.0542, 0.9467], ["B", 0.8554, 0.6864, 0.8307], ["Al", 0.1096, 0.6347, 0.8315], ["B", 0.0025, 0.7099, 0.5894], ["B", 0.6064, 0.6908, 0.4964], ["Al", 0.4877, 0.0929, 0.5408], ["B", 0.7163, 0.2356, 0.6057], ["O", 0.195, 0.097, 0.4525], ["O", 0.1665, 0.9229, 0.4968], ["O", 0.7159, 0.4828, 0.5203], ["O", 0.0808, 0.1739, 0.5876], ["O", 0.294, 0.1676, 0.6355], ["O", 0.1379, 0.7686, 0.8179], ["O", 0.639, 0.6475, 0.9959], ["O", 0.2656, 0.7245, 0.736], ["B", 0.3252, 0.8733, 0.6559], ["B", 0.7873, 0.9692, 0.6579], ["O", 0.0924, 0.8633, 0.7109], ["B", 0.7722, 0.4176, 0.9083], ["O", 0.3532, 0.9149, 0.4594], ["O", 0.2476, 0.955, 0.7666], ["O", 0.7801, 0.1404, 0.8289], ["O", 0.063, 0.7613, 0.5643], ["O", 0.4522, 0.7791, 0.7324], ["O", 0.7023, 0.0628, 0.885], ["O", 0.8806, 0.9707, 0.6822], ["O", 0.4477, 0.9401, 0.9203], ["O", 0.462, 0.9624, 0.8521], ["O", 0.9602, 0.3769, 0.8493], ["Al", 0.3744, 0.4846, 0.9366], ["O", 0.2468, 0.5467, 0.9445], ["B", 0.1043, 0.7554, 0.901], ["O", 0.8433, 0.8698, 0.4793], ["B", 0.2992, 0.2811, 0.6311], ["O", 0.9457, 0.9568, 0.5803], ["Al", 0.8195, 0.1815, 0.784], ["O", 0.091, 0.0561, 0.768], ["O", 0.0625, 0.2226, 0.8787], ["Al", 0.5026, 0.2979, 0.5944], ["Al", 0.4409, 0.6523, 0.8744], ["O", 0.0861, 0.7392, 0.9398], ["Al", 0.9258, 0.6282, 0.7686], ["O", 0.2255, 0.5751, 0.6171], ["B", 0.5231, 0.5456, 0.6796], ["O", 0.7769, 0.3257, 0.7806], ["B", 0.6929, 0.0771, 0.9242], ["Al", 0.6078, 0.5658, 0.9096], ["O", 0.0447, 0.412, 0.5924], ["B", 0.6935, 0.0997, 0.8475], ["B", 0.3754, 0.5381, 0.8133], ["B", 0.6792, 0.1306, 0.5005], ["O", 0.5639, 0.4229, 0.5838], ["B", 0.9478, 0.4135, 0.5701], ["O", 0.7101, 0.0344, 0.6768], ["O", 0.5907, 0.2811, 0.7632], ["Al", 0.3537, 0.6505, 0.6209], ["O", 0.0645, 0.9012, 0.632], ["O", 0.6276, 0.0958, 0.5331], ["O", 0.2362, 0.1301, 0.5278], ["B", 0.35, 0.2855, 0.9196], ["B", 0.1409, 0.6002, 0.5069], ["O", 0.1663, 0.555, 0.543], ["O", 0.1772, 0.3211, 0.8102], ["O", 0.8028, 0.3725, 0.6509], ["Al", 0.8254, 0.6033, 0.6094], ["Al", 0.2782, 0.0223, 0.4876], ["O", 0.4402, 0.621, 0.5809], ["O", 0.6891, 0.5795, 0.5956], ["O", 0.732, 0.3009, 0.5756], ["O", 0.3441, 0.5826, 0.848], ["O", 0.0236, 0.2542, 0.9466], ["O", 0.4408, 0.2279, 0.5548], ["O", 0.149, 0.5106, 0.8158], ["Al", 0.8352, 0.8718, 0.5841], ["O", 0.3459, 0.7846, 0.6359], ["O", 0.4161, 0.0777, 0.497], ["B", 0.9601, 0.5123, 0.9614], ["O", 0.4361, 0.0122, 0.5788], ["B", 0.8157, 0.4191, 0.7589], ["Al", 0.9119, 0.2407, 0.5072], ["O", 0.8093, 0.8177, 0.9786], ["O", 0.6975, 0.675, 0.9209], ["O", 0.2036, 0.3407, 0.6272], ["O", 0.2482, 0.2533, 0.9224], ["O", 0.8286, 0.3255, 0.9124], ["O", 0.0454, 0.6446, 0.7458], ["B", 0.8571, 0.6767, 0.6892], ["Al", 0.8294, 0.6403, 0.905], ["O", 0.1179, 0.6506, 0.8836], ["B", 0.2648, 0.0756, 0.6542], ["Al", 0.712, 0.4415, 0.5684], ["O", 0.3608, 0.5575, 0.5033], ["B", 0.4654, 0.8815, 0.9537], ["O", 0.382, 0.4213, 0.9834], ["O", 0.5545, 0.4074, 0.4898], ["O", 0.9209, 0.7539, 0.6754], ["O", 0.0363, 0.6306, 0.6159], ["O", 0.3037, 0.3297, 0.4842], ["O", 0.8649, 0.4857, 0.5811], ["Al", 0.7491, 0.7671, 0.7602], ["B", 0.8615, 0.2793, 0.645], ["O", 0.6329, 0.44, 0.8024], ["B", 0.6243, 0.2021, 0.7365], ["O", 0.6079, 0.2093, 0.6183], ["O", 0.4679, 0.5876, 0.9222], ["O", 0.8619, 0.7295, 0.8678], ["O", 0.5138, 0.5633, 0.7169], ["O", 0.9111, 0.3218, 0.4635], ["Al", 0.5497, 0.5482, 0.6079], ["Al", 0.9732, 0.3308, 0.9035], ["O", 0.5626, 0.8259, 0.9598], ["O", 0.8179, 0.5954, 0.6627], ["O", 0.3878, 0.3788, 0.9037], ["O", 0.1154, 0.8501, 0.8813], ["O", 0.1397, 0.7062, 0.4961], ["O", 0.4996, 0.0278, 0.6454], ["Al", 0.6274, 0.5814, 0.8134], ["O", 0.7772, 0.1895, 0.5003], ["O", 0.4342, 0.2217, 0.941], ["O", 0.2987, 0.7699, 0.5441], ["B", 0.6552, 0.3504, 0.783], ["O", 0.7681, 0.9086, 0.6267], ["O", 0.9637, 0.6123, 0.824], ["O", 0.0063, 0.1262, 0.5095], ["O", 0.3891, 0.8767, 0.9827], ["Al", 0.3136, 0.2515, 0.5296], ["O", 0.969, 0.2711, 0.6527], ["O", 0.1339, 0.9588, 0.569], ["B", 0.047, 0.9378, 0.5949], ["O", 0.3172, 0.978, 0.6364], ["Al", 0.0706, 0.2797, 0.6181], ["B", 0.442, 0.895, 0.8833], ["O", 0.3979, 0.3273, 0.627], ["O", 0.4797, 0.1376, 0.8824], ["O", 0.6371, 0.117, 0.4632], ["Al", 0.1293, 0.1763, 0.9236], ["B", 0.5074, 0.159, 0.9197], ["O", 0.7036, 0.7467, 0.4905], ["O", 0.774, 0.5941, 0.824], ["O", 0.8569, 0.7471, 0.7944], ["B", 0.1646, 0.9888, 0.789], ["O", 0.4541, 0.5814, 0.6496], ["O", 0.8928, 0.6116, 0.9501], ["Al", 0.2579, 0.4556, 0.5079], ["O", 0.7646, 0.4398, 0.726], ["O", 0.8933, 0.4372, 0.9834], ["O", 0.6109, 0.4947, 0.6617], ["B", 0.5108, 0.0623, 0.8547], ["O", 0.2604, 0.3747, 0.5525], ["Al", 0.1829, 0.4591, 0.5848], ["O", 0.3243, 0.4492, 0.7977], ["Al", 0.5989, 0.1168, 0.6609], ["Al", 0.8821, 0.4892, 0.8344], ["Al", 0.6875, 0.7506, 0.9642], ["O", 0.4201, 0.7888, 0.8783], ["O", 0.819, 0.504, 0.8849], ["O", 0.5993, 0.1293, 0.9394], ["B", 0.4296, 0.0099, 0.6168], ["O", 0.1503, 0.6694, 0.6707], ["O", 0.3147, 0.8777, 0.6962], ["B", 0.7711, 0.8337, 0.5065], ["O", 0.1414, 0.9622, 0.8266], ["O", 0.6344, 0.6872, 0.7747], ["O", 0.8864, 0.7266, 0.5916], ["O", 0.9761, 0.2007, 0.7953], ["Al", 0.3978, 0.674, 0.5339], ["O", 0.8987, 0.0776, 0.7551], ["O", 0.2034, 0.0645, 0.6856], ["Al", 0.7451, 0.4715, 0.6783], ["O", 0.823, 0.668, 0.7278], ["O", 0.5199, 0.7288, 0.5148], ["O", 0.8008, 0.1937, 0.6281], ["O", 0.0563, 0.5649, 0.9821], ["Al", 0.056, 0.2789, 0.8314], ["O", 0.0155, 0.4688, 0.925], ["O", 0.5749, 0.604, 0.8608], ["Al", 0.504, 0.6603, 0.753], ["Al", 0.1684, 0.8254, 0.537], ["Al", 0.1066, 0.095, 0.5481], ["B", 0.9949, 0.1081, 0.7729], ["B", 0.3471, 0.7866, 0.7236], ["Al", 0.1319, 0.7183, 0.7184], ["B", 0.6284, 0.4856, 0.4973], ["O", 0.937, 0.342, 0.5416], ["Al", 0.1136, 0.5831, 0.932], ["O", 0.7684, 0.0387, 0.9483], ["B", 0.1333, 0.8569, 0.8411], ["O", 0.5931, 0.0887, 0.8293], ["O", 0.6722, 0.4449, 0.9242], ["O", 0.7169, 0.1404, 0.7464], ["O", 0.7412, 0.8955, 0.743], ["O", 0.6055, 0.5888, 0.477], ["Al", 0.2, 0.958, 0.719], ["O", 0.8915, 0.4806, 0.7771], ["O", 0.1385, 0.512, 0.4795], ["B", 0.1348, 0.6279, 0.6361]]}, "definitions": "The barrier for holes is the channel's valence edge less the insulator's, and that for electrons is the insulator's conduction edge less the channel's. By our own rule, the glass's valence edge passes over one filled level for every 20 anions, which in oxides usually puts it 0.2 to 0.7 eV under the highest, and with nitrogen can put it further. Its conduction edge passes over up to as many empty levels that are spread over fewer than ten atoms.", "run_times": ["r²SCAN and HSE06 on the channel's crystal in our DFT code (8 atoms): 52 s on 16 vCPUs (AMD EPYC).", "melt, quench and vibrations of the glass with PET-MAD, 6 runs (130 atoms): 977 to 2,703 s each on 4 vCPUs (AMD EPYC, Intel Xeon).", "r²SCAN relaxation of the glass in our DFT code, 6 runs (130 atoms): 220 to 573 s each on 16 vCPUs (AMD EPYC, Intel Xeon).", "levels of the glass in our DFT code, once with HSE06 and twice with dielectric-dependent PBE0, 6 runs (130 atoms): 246 to 554 s each on 16 vCPUs (AMD EPYC, Intel Xeon).", "melt and quench of the insulator on the channel with PET-MAD, 10 runs (290 atoms): 828 to 1,614 s each on 16 vCPUs (AMD EPYC, Intel Xeon).", "r²SCAN relaxation of the stack in our DFT code, 10 runs (290 atoms): 211 to 567 s each on 16 vCPUs (AMD EPYC, Intel Xeon)."]}